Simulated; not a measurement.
{"formula": "Y2ScRhGa3Sn2", "space_group": "Amm2", "property": "orbital make-up of the electronic states", "method": {"name": "r²SCAN, with Löwdin's projections of the states", "program": "our DFT code", "known_error": "In our tests on 61 crystals, our DFT code and VASP agreed within 0.05 eV on a centre and 1 point on a share nine times in ten, but another choice of orbitals often changes a share by 10 to 60% of itself, and typically moves a centre by 0.1 eV, or by 0.3 for an early metal's d and 0.7 for a metal's p."}, "notes": ["Our DFT code projects the states on free atoms' orbitals, made orthogonal by Löwdin's method, and our own script averages over energy, so counts and shares are approximate.", "A shell's centre is the mean energy of the middle 80% of its filled states, over all its element's atoms, and its marks are the means around their 10% and 90% points. Its count includes its share of the bonds, so a formally empty shell has one too.", "Energies are from the Fermi level, and states are counted down to −12 eV, or −17 for Y 4d, Sc 3d, Ga 4s, Ga 4p, Sn 5s and Sn 5p. A shell may have gaps between its marks, so its centre is a mean and needn't be a level. Weight in a distant band can pull a mark far out, and the centre too.", "Densities of states are of both spins, and are converged to about 5%, except beside narrow peaks and in dips. Those at the Fermi level are averaged over about 0.1 eV, so beside a steep edge they take in its tail.", "The rest of the states lies in shells that aren't named, such as most elements' outer s, or in no orbital, as between the atoms. Most metals' empty p shells aren't projected on, so their neighbours' counts and shares take in part of that weight.", "The d shells of Y and Sc are wide enough to take in part of the neighbours' states, so their weight in the filled states and at the Fermi level can be too high.", "These states are calculated without spin–orbit coupling, which would split Sn 5p."], "structure": {"cell": {"a": 4.272, "b": 12.098, "c": 7.307}, "sites": [["Y", "4d", 0, 0.1982, 0], ["Sc", "2a", 0, 0, 0.4264], ["Rh", "2a", 0, 0, 0.7866], ["Ga", "2b", 0.5, 0, 0.0082], ["Ga", "4e", 0.5, 0.1148, 0.6855], ["Sn", "4e", 0.5, 0.1565, 0.3]], "relaxed_in": "r²SCAN", "starting_structure": "a calculated one from the Open Quantum Materials Database"}, "values": {"filled_shells": {"Y 4d": {"electrons_per_atom": 2.1, "centre_eV": -2.68, "lower_mark_eV": -7.2, "upper_mark_eV": -0.6}, "Sc 3d": {"electrons_per_atom": 1.8, "centre_eV": -2.11, "lower_mark_eV": -5.7, "upper_mark_eV": -0.3}, "Rh 4d": {"electrons_per_atom": 8.3, "centre_eV": -3.01, "lower_mark_eV": -4.4, "upper_mark_eV": -1.8}, "Ga 4s": {"electrons_per_atom": 1.1, "centre_eV": -7.01, "lower_mark_eV": -9.8, "upper_mark_eV": -2.5}, "Ga 4p": {"electrons_per_atom": 2.2, "centre_eV": -3.64, "lower_mark_eV": -8.2, "upper_mark_eV": -1.1}, "Sn 5s": {"electrons_per_atom": 1.3, "centre_eV": -8.14, "lower_mark_eV": -9.9, "upper_mark_eV": -4.4}, "Sn 5p": {"electrons_per_atom": 3.0, "centre_eV": -3.01, "lower_mark_eV": -6.5, "upper_mark_eV": -1.3}}, "states_at_the_fermi_level_per_eV_per_atom": 0.37, "mean_states_per_eV_per_atom_in_ranges_from_the_fermi_level": {"−1.5 to 0 eV": 0.39, "−0.3 to 0 eV": 0.27, "0 to 0.3 eV": 0.48, "0 to 1.5 eV": 0.61}, "shares_at_the_fermi_level_percent": {"Y 4d": 28, "Sc 3d": 20, "Rh 4d": 15, "Ga 4p": 15, "Sn 5p": 8, "Ga 4s": 7, "Sn 5s": 2, "the rest": 5}, "states_at_the_fermi_level_per_eV_per_atom_of_its_element": {"Y 4d": 0.48, "Sc 3d": 0.66, "Rh 4d": 0.5, "Ga 4s": 0.081, "Ga 4p": 0.16, "Sn 5s": 0.037, "Sn 5p": 0.14}}, "ground_state": {"method": "r²SCAN", "program": "our DFT code", "energy_above_hull_meV_per_atom": 54, "magnetic_order": "none"}, "notes_on_the_results": {"notes": ["Within 1.5 eV of the Fermi level the density of states, per eV and atom and averaged over about 0.1 eV, is highest (0.88) at +1.45 eV. Within 1.5 eV of the Fermi level it is lowest (0.21) at −0.45 eV."]}, "run_times": {"this_property": ["Our DFT code, r²SCAN single point with density of states (9 atoms, 288 k-points, 1,815-point k-mesh for the density of states): 51 s on 16 vCPUs (AMD EPYC)."]}}